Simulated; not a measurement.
{"formula": "Sn5TeSe4", "space_group": "I4", "property": "relaxed structure and formation energy", "method": {"name": "r²SCAN+rVV10", "program": "our DFT code"}, "notes": ["A learned potential took the relaxation's first steps, and DFT finished it. No distortion of lower symmetry was looked for, except any that an order of spins or orbitals brings, so the crystal may be unstable against one.", "The values with spin–orbit coupling rest on a further run, with no atom moved. All the others leave it out. In our tests on six compounds, our DFT code and VASP differed by 0.01 eV per atom on average in the coupling's effect on the formation energy.", "The hull is built from a list of measured and predicted phases of these elements, in the same method. Most of those were relaxed by a learned potential and then loosely by DFT, which in a few left the potential's cell as it was.", "A label such as Sn1 counts that element's sites, in the structure's order.", "The formation energy is relative to grey Sn, trigonal Te and trigonal Se.", "Its two gaps alone don't show whether spin–orbit coupling has inverted the bands.", "With spin–orbit coupling a gap in r²SCAN+rVV10 is usually too narrow, unless the bands are inverted, so it needn't be nearer the real one than the gap without."], "caution": "Some of these results are doubtful; see the notes after them.", "values": {"formation_energy_eV_per_atom": -0.395, "energy_above_hull_meV_per_atom": 44, "cohesive_energy_eV_per_atom": 3.46, "band_gap_eV": 0.45, "gap_is_direct": false, "least_direct_gap_eV": 0.48, "density_g_per_cm3": 6.1, "volume_Å3_per_atom": 28.25, "magnetic_order": "none", "formation_energy_with_spin_orbit_eV_per_atom": -0.385, "band_gap_with_spin_orbit_eV": 0.28, "least_direct_gap_with_spin_orbit_eV": 0.31, "dimensions_of_bonding": 3, "is_polar": true, "nearest_neighbours_Å": {"Sn–Se": 2.82, "Sn–Te": 3.0}, "neighbours": {"Sn1": "2 Te at 3.00 and 3.14 Å and 4 Se at 3.01 Å [SnTe₂Se₄ octahedron]", "Sn2": "5 Se at 2.82 to 3.33 Å and 1 Te at 3.13 Å [SnSe₅Te octahedron, uneven bonds, angles 84 to 97°]", "Te": "6 Sn (1 at 3.00, 4 at 3.13 and 1 at 3.14 Å)", "Se": "6 Sn at 2.82 to 3.33 Å"}, "lowest_mixture_of_other_formulas": [{"formula": "SnSe", "space_group": "Pnma", "share_of_atoms": 0.8, "formation_energy_eV_per_atom": -0.478, "structure_is_from": "the Materials Project"}, {"formula": "SnTe", "space_group": "Fm-3m", "share_of_atoms": 0.2, "formation_energy_eV_per_atom": -0.283, "structure_is_from": "the Materials Project"}], "energy_above_that_mixture_meV_per_atom": 44}, "measured": ["Measured on SnSe0.8Te0.2 (alloy, Pnma): optical gap 0.6 eV (298 K, Te content approximately 20%, near solubility limit)."], "structure": {"cell": {"a": 9.589, "c": 6.144}, "sites": [["Sn", "2a", 0, 0, 0], ["Sn", "8c", 0.1083, 0.3071, 0.5275], ["Te", "2a", 0, 0, 0.489], ["Se", "8c", 0.1074, 0.2948, 0.9859]], "relaxed_in": "r²SCAN+rVV10", "before_relaxation": {"source": "a calculated one from the Alexandria database", "space_group": "I4", "cell": {"a": 9.686, "c": 6.202}, "sites": [["Sn", "2a", 0, 0, 0], ["Sn", "8c", 0.107, 0.3076, 0.5255], ["Te", "2a", 0, 0, 0.4904], ["Se", "8c", 0.1056, 0.2968, 0.9878]]}}, "notes_on_the_results": {"notes": ["With a gap as narrow as this crystal's, r²SCAN+rVV10 can put the wrong valley lowest, as it does in Ge.", "Through its 2 Te and 4 Se, Sn1 shares edges with 12 Sn, and corners with 6 Sn (Sn–Se/Te–Sn 172 to 180°). Through its 1 Te and 5 Se, Sn2 shares edges with 12 Sn, and corners with 6 Sn (Sn–Se/Te–Sn 170 to 176°).", "Another structure of this formula, one from Alexandria in space group C2/m, lies 4 meV per atom below the crystal, which counts as a tie, and its volume is about 2% smaller.", "No moments survive from a start with parallel spins.", "The band gap is indirect, from a point near k = (0.5, 0, 0.43) to a point near k = (0.56, 0.11, 0.47). At their nearest, the two edges' k-points lie 0.09 Å⁻¹ apart. The least direct gap lies at a point near k = (0.49, 0.01, 0.42). Here k is in the reciprocal axes of the conventional cell.", "In r²SCAN+rVV10, a gap as narrow as this crystal's is often half the real one, or less."], "on_the_method": {"known_error": "On compounds with a large volume per atom in our tests, it missed measured formation enthalpies by 0.06 eV per atom and volumes by 1.7% on average. Its competing phases and elements may have used any of our builds. Put on one zero, their energies agreed within 0.13 meV per atom in nine of ten, but about one magnetic run in fifty ended in another state."}}, "run_times": {"relaxation_and_ground_state": ["The learned potential PET-MAD, first guess at the structure, which DFT may not use (10 atoms): 12 s on 4 vCPUs (AMD EPYC).", "Our DFT code, r²SCAN+rVV10 single point, 3 runs (10 atoms): from 8 s (45 k-points) to 17 s (160 k-points) on 4 vCPUs (AMD EPYC), summing to 38 s.", "Our DFT code, r²SCAN+rVV10 relaxation (10 atoms, 81 k-points, 7 steps): 11 s on 16 vCPUs (AMD EPYC).", "Our DFT code, r²SCAN+rVV10 single point with band energies, 4 runs (10 atoms, 96 k-points): from 10 s (bands at 61 k-points) to 18 s (bands at 105 k-points) on 16 vCPUs (AMD EPYC), summing to 53 s.", "Our DFT code, r²SCAN+rVV10 single point with band energies (10 atoms, 96 k-points, bands at 30 k-points): 20 s on 4 vCPUs (AMD EPYC).", "Our DFT code, r²SCAN+rVV10+SOC single point with band energies, 2 runs (10 atoms, 45 k-points): 15 s (bands at 13 k-points) and 40 s (with a search for the band edges over many further k-points) on 16 vCPUs (AMD EPYC).", "Together these used 36 vCPU-minutes."]}}